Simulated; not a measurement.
{"formula": "Ca2MgAu2Al3", "space_group": "Cm", "property": "plasma frequency and Fermi velocity", "method": {"name": "r²SCAN", "program": "The DFT code and BoltzTraP2 26.3.1", "known_error": "In our tests on 28 metals, its plasma frequencies missed the measured ones by 13% in the median and were mostly too high, most of all in the magnets Fe and FeSn, at 1.7 and 2.6 times the measured."}, "notes": ["BoltzTraP2 interpolated the bands from 2341 irreducible k-points. The sums over the Fermi surface are at 300 K, without spin–orbit coupling. The plasma frequency is Drude's, unscreened. All electrons are taken to have one mean free path λ, which isn't calculated. Correlations that make electrons heavier are left out."], "values": {"plasma_frequency_eV": 4.39, "rms_fermi_velocity_1e5_m_per_s": 6.46, "resistivity_times_mean_free_path_1e-16_ohm_m2": 17.7, "lowest_plasma_frequency_eV": 3.94, "highest_plasma_frequency_eV": 5.0, "resistivity_times_mean_free_path_along_best_axis_1e-16_ohm_m2": 14.7, "resistivity_times_mean_free_path_along_worst_axis_1e-16_ohm_m2": 21.8}, "structure": {"cell": {"a": 10.501, "b": 4.349, "c": 7.367, "beta": 90.88}, "sites": [["Ca", "2a", 0, 0, 0], ["Ca", "2a", 0.1313, 0, 0.5117], ["Mg", "2a", 0.4177, 0, 0.3132], ["Au", "2a", 0.2791, 0, 1], ["Au", "2a", 0.8457, 0, 0.5215], ["Al", "2a", 0.4154, 0, 0.7066], ["Al", "2a", 0.7099, 0, 0.8179], ["Al", "2a", 0.7196, 0, 0.2015]], "relaxed_in": "r²SCAN", "starting_structure": "a calculated one from the Open Quantum Materials Database"}, "ground_state": {"method": "r²SCAN", "program": "dft", "energy_above_hull_meV_per_atom": 10, "magnetic_order": "none"}, "notes_on_the_results": {"notes": ["The plasma frequency is 5.00 eV along b, 4.16 at 6° from [101] and 3.94 at 14° from [10−1], with a root mean square of 4.39. On their own k-mesh, these sums have 0.37 states per eV and atom at the Fermi level.", "The resistivity times λ is 14.7 × 10⁻¹⁶ Ω m² along b, 18.1 at 15° from the normal to the bc plane and 21.8 at 15° from c, with a harmonic mean of 17.7."]}, "run_times": {"this_property": ["r²SCAN single point with band energies, 8 runs (8 atoms, 288 k-points): from 13 s (bands at 134 k-points) to 35 s (bands at 1,171 k-points) on 16 vCPUs (AMD EPYC), summing to 2.9 min.", "BoltzTraP2, band interpolation and Boltzmann transport, 4 runs (8 atoms): from 8 s (4 bands, 357 irreducible k-points) to 28 s (5 bands, 2,341 irreducible k-points) on 4 vCPUs (Intel Xeon), summing to 55 s.", "Together these used 50 vCPU-minutes."]}}